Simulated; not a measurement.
{"material": "amorphous SiO₂/largely crystalline HfO₂ with an oxide layer of 75% Mo and 25% Te", "family": "dipole layers between amorphous silica and largely crystalline hafnia", "design": {"dopant": "Te", "codopant": "Mo", "share": 75}, "added_cations_1e14_per_cm2": {"Mo": 5.44, "Te": 1.81}, "method": "Learned potentials made this structure. NEP89 quenched the two films, and PET-MAD relaxed them, and then, with every mass set to 25 u, melted the middle of the stack at 5000 K, held it at 3200 K for 4.5 ps, cooled it to 1400 K in 9 ps and then to 100 K, and relaxed it. r²SCAN at 500 eV (PAW, Γ point, dipole correction) then relaxed it for up to 12 steps, towards 0.12 eV/Å. Atoms tagged 0 stayed where the potentials put them, and those tagged 2 moved as one body. The undoped stacks' and crystalline oxides' values were calculated beforehand in the DFT code, with the same PAW files. A threshold shift is the vacuum step of a blank, which is the same stack with a layer of HfO₂, less this stack's.", "check_against_measurements": "This method missed its check: for six elements, differences between mean shifts were 0.32 V off, where 0.25 was allowed and predicting no change gives 0.44. That supports a large change's direction, and not its size. The other quantities are unchecked. No measured shift was compared for Mo. No measured shift was compared for Te.", "limits": "There is no silicon channel, gate metal or fixed charge, and the layer was put at the interface by hand. The potentials have no explicit long-range electrostatics. PET-MAD's energies favour large dipoles more than r²SCAN's do, so it probably exaggerates differences between layers. The slab's free faces can set its gap. The melt's height is fixed by an assumed volume for each oxide, which the added thickness mostly repeats.", "note": "This is one small glass. Its step scatters from glass to glass by 0.6 to 1.2 V, depending on the layer, so only the mean of many is a prediction. A state's shares are as the DFT code divides it among the atoms, and another division would give other shares.", "zero_of_the_shifts": "The blank only adds HfO₂ to HfO₂, which should shift nothing, yet its vacuum step lies 0.26 ± 0.05 V from that of the stack with no layer, for an unknown cause. So the zero of these shifts is unsure by about that much, and those from the blank were mostly more negative than the measured ones.", "threshold_shift_of_all_cells_V": {"mean": -0.479, "standard_error": 0.072, "cells": 123, "mean_from_the_stack_with_no_layer": -0.195}, "r2SCAN": {"vacuum_step_hafnia_less_silica_eV": -1.912, "slab_gap_eV": 2.154, "highest_filled_state_shares": {"O": 0.84, "Si": 0.01, "Hf": 0.0, "Mo": 0.01, "Te": 0.14}, "lowest_empty_state_shares": {"O": 0.42, "Si": 0.0, "Hf": 0.01, "Mo": 0.56, "Te": 0.0}, "threshold_shift_V": 0.272, "largest_force_left_eV_per_angstrom": 0.117, "dopants": {"Mo": {"effective_coordination_number": 3.72, "oxygen_bond_angstrom": 1.763, "share_of_its_oxygens_on_Si": 0.14, "share_of_its_oxygens_on_Hf": 0.36}, "Te": {"effective_coordination_number": 3.48, "oxygen_bond_angstrom": 1.937, "share_of_its_oxygens_on_Si": 0.29, "share_of_its_oxygens_on_Hf": 0.57}}, "Si_O_Si_bridges": 45, "oxygens_on_one_Si": 6, "O_O_bonds": 0}, "HSE06_on_that_structure": {"vacuum_step_hafnia_less_silica_eV": -2.023, "slab_gap_eV": 3.051}, "structure_from_the_learned_potentials": {"cell_angstrom": [10.5, 10.5, 30.0], "elements": "O O Si O Si O Si O O O O Si O Si O O Si O O O O O O Si O O O O Si O O O Si Si Si O O Si O O Si O Si O O Si Si O O Si O Si Si O Si Si O O O O O O O O O O O Si O O Si Si O O Hf Hf O O O Hf Hf O O O O Hf Hf O Hf O Hf Hf O O O O O O O Hf Hf O O O O O O O O O Hf Hf O O O Hf Hf O O Hf O Hf O O O O Hf O Hf Hf O Hf Hf O O O O O Hf O Hf O O O O O O O Mo O O Mo O O O O Te O O Mo O O O O Te Mo Mo O O O O Mo O O", "tags": "000011001110110101010000001100001000010110110011101011110100011001001010111221221112122122212111212211112111122112121222212221112221122212121221111111111111111111111111111111", "positions_angstrom": [[2.664, 7.051, 7.218], [5.564, 3.476, 7.689], [6.219, 0.589, 6.719], [2.446, 10.055, 8.629], [4.261, 4.346, 11.515], [3.904, 0.023, 11.101], [6.163, 3.412, 6.188], [1.375, 8.033, 5.185], [6.353, 0.848, 10.693], [6.686, 6.686, 9.805], [9.88, 8.379, 11.42], [8.824, 4.387, 7.007], [4.87, 5.86, 11.512], [5.206, 4.273, 14.376], [7.292, 1.156, 7.831], [0.482, 5.676, 11.13], [5.41, 6.345, 5.695], [4.089, 7.216, 9.5], [6.736, 7.254, 5.386], [0.473, 10.23, 9.915], [0.376, 8.959, 7.436], [8.032, 5.595, 7.686], [9.531, 3.603, 8.247], [0.558, 3.048, 8.269], [3.46, 4.846, 8.267], [6.916, 9.828, 5.984], [4.98, 3.747, 12.866], [6.063, 9.567, 9.234], [0.179, 8.973, 5.838], [4.008, 6.889, 5.001], [3.392, 2.081, 8.289], [5.607, 4.732, 5.371], [1.102, 4.153, 11.192], [7.649, 8.38, 6.177], [3.836, 6.4, 8.145], [9.908, 4.815, 5.866], [5.872, 1.86, 5.722], [9.78, 9.952, 10.941], [5.21, 6.528, 7.294], [1.195, 7.76, 9.62], [0.318, 1.675, 12.835], [7.77, 8.082, 7.787], [5.318, 7.088, 10.571], [9.275, 6.751, 9.546], [9.162, 8.438, 5.539], [3.307, 0.58, 7.667], [7.898, 6.795, 8.746], [9.857, 0.56, 12.126], [0.256, 3.176, 12.202], [0.934, 4.253, 5.76], [2.645, 4.323, 11.677], [4.21, 3.451, 8.553], [7.168, 0.314, 9.324], [4.252, 3.504, 15.415], [1.123, 9.2, 8.859], [5.376, 9.978, 10.681], [0.987, 2.714, 5.139], [4.618, 3.536, 10.15], [1.383, 4.032, 7.29], [1.86, 5.415, 5.127], [4.829, 0.07, 7.415], [1.096, 3.31, 9.774], [8.529, 10.243, 9.936], [2.594, 0.757, 6.212], [7.766, 3.491, 6.207], [6.67, 4.387, 15.053], [0.278, 0.039, 5.331], [2.464, 6.873, 5.598], [5.462, 8.488, 11.424], [0.528, 1.597, 7.52], [10.493, 7.117, 10.524], [1.073, 1.298, 5.991], [4.775, 5.074, 19.442], [1.918, 5.115, 19.501], [8.602, 5.028, 20.822], [2.401, 8.617, 24.578], [0.93, 8.62, 23.185], [9.951, 8.783, 19.359], [8.901, 8.628, 22.978], [2.403, 1.615, 24.578], [8.575, 8.645, 20.784], [10.013, 10.458, 21.297], [7.118, 8.61, 19.266], [1.255, 10.368, 24.999], [7.467, 10.316, 21.097], [2.402, 5.113, 24.576], [10.318, 3.366, 23.463], [10.37, 0.547, 17.203], [7.655, 5.118, 24.562], [3.7, 6.866, 24.948], [5.065, 6.867, 23.472], [3.264, 1.542, 20.853], [3.699, 10.366, 24.953], [9.948, 5.107, 19.289], [2.216, 7.054, 20.881], [1.78, 10.186, 15.396], [8.902, 1.617, 22.98], [1.887, 1.244, 12.718], [0.934, 5.116, 23.179], [5.063, 10.367, 23.475], [3.428, 5.061, 20.91], [8.897, 8.702, 15.03], [4.758, 10.338, 21.291], [1.852, 9.362, 18.116], [3.647, 8.621, 22.992], [8.022, 0.768, 15.814], [10.087, 6.792, 21.213], [4.752, 3.374, 21.361], [6.008, 3.08, 17.442], [6.177, 8.618, 23.179], [5.066, 3.366, 23.472], [7.474, 4.528, 16.903], [10.009, 3.427, 21.324], [6.179, 1.615, 23.186], [10.324, 1.731, 14.412], [10.32, 6.867, 23.461], [3.484, 8.634, 20.923], [8.952, 6.87, 24.93], [6.509, 10.365, 24.997], [7.654, 8.618, 24.564], [8.905, 5.119, 22.977], [5.97, 6.85, 19.542], [1.255, 3.367, 24.999], [8.95, 10.37, 24.941], [3.651, 1.614, 22.992], [2.062, 8.829, 12.647], [0.532, 0.043, 19.448], [1.876, 1.614, 19.347], [7.657, 1.616, 24.568], [10.317, 10.37, 23.465], [3.699, 3.363, 24.948], [5.985, 10.35, 19.55], [8.542, 1.6, 20.899], [6.179, 5.118, 23.178], [6.51, 3.371, 24.993], [1.257, 6.864, 24.994], [4.794, 6.847, 21.324], [8.95, 3.369, 24.933], [0.8, 3.309, 19.6], [3.651, 5.113, 22.992], [5.956, 3.273, 19.647], [0.933, 1.618, 23.183], [6.511, 6.869, 24.992], [1.583, 4.124, 14.916], [4.622, 8.475, 19.303], [3.099, 5.537, 16.741], [7.432, 3.393, 21.097], [9.666, 6.389, 13.786], [4.969, 1.65, 16.644], [5.861, 6.366, 17.27], [7.136, 1.557, 19.386], [1.974, 8.878, 16.439], [7.508, 6.77, 20.917], [7.291, 4.922, 18.986], [5.481, 0.165, 17.528], [2.251, 3.327, 21.108], [3.113, 10.258, 12.898], [8.938, 3.172, 16.747], [3.221, 1.94, 16.884], [2.495, 3.938, 16.325], [6.132, 8.033, 15.154], [8.591, 6.156, 16.45], [3.677, 8.291, 16.149], [0.805, 7.543, 16.071], [0.72, 6.661, 19.577], [9.475, 1.551, 16.068], [9.56, 7.171, 15.273], [2.179, 10.141, 20.759], [4.678, 5.881, 14.455], [1.223, 3.528, 17.551], [9.86, 1.744, 19.406], [5.005, 7.015, 15.837], [4.625, 1.67, 19.442], [5.284, 1.173, 15.055]]}, "structure_after_r2SCAN": {"cell_angstrom": [10.5, 10.5, 30.0], "elements": "O O Si O Si O Si O O O O Si O Si O O Si O O O O O O Si O O O O Si O O O Si Si Si O O Si O O Si O Si O O Si Si O O Si O Si Si O Si Si O O O O O O O O O O O Si O O Si Si O O Hf Hf O O O Hf Hf O O O O Hf Hf O Hf O Hf Hf O O O O O O O Hf Hf O O O O O O O O O Hf Hf O O O Hf Hf O O Hf O Hf O O O O Hf O Hf Hf O Hf Hf O O O O O Hf O Hf O O O O O O O Mo O O Mo O O O O Te O O Mo O O O O Te Mo Mo O O O O Mo O O", "tags": "000011001110110101010000001100001000010110110011101011110100011001001010111221221112122122212111212211112111122112121222212221112221122212121221111111111111111111111111111111", "positions_angstrom": [[2.664, 7.051, 7.218], [5.564, 3.476, 7.689], [6.219, 0.589, 6.719], [2.446, 10.055, 8.629], [4.239, 4.328, 11.464], [3.901, -0.018, 11.067], [6.163, 3.412, 6.188], [1.375, 8.033, 5.185], [6.356, 0.81, 10.682], [6.69, 6.667, 9.803], [9.89, 8.362, 11.424], [8.824, 4.387, 7.007], [4.88, 5.825, 11.497], [5.075, 4.156, 14.268], [7.292, 1.156, 7.831], [0.478, 5.665, 11.105], [5.41, 6.345, 5.695], [4.086, 7.21, 9.506], [6.736, 7.254, 5.386], [0.464, 10.213, 9.909], [0.376, 8.959, 7.436], [8.032, 5.595, 7.686], [9.531, 3.603, 8.247], [0.558, 3.048, 8.269], [3.46, 4.846, 8.267], [6.916, 9.828, 5.984], [4.923, 3.624, 12.766], [6.053, 9.54, 9.207], [0.179, 8.973, 5.838], [4.008, 6.889, 5.001], [3.392, 2.081, 8.289], [5.607, 4.732, 5.371], [1.091, 4.147, 11.165], [7.649, 8.38, 6.177], [3.836, 6.4, 8.145], [9.908, 4.815, 5.866], [5.872, 1.86, 5.722], [9.755, 9.92, 10.91], [5.21, 6.528, 7.294], [1.2, 7.754, 9.612], [0.298, 1.647, 12.746], [7.77, 8.082, 7.787], [5.322, 7.066, 10.564], [9.274, 6.764, 9.538], [9.162, 8.438, 5.539], [3.307, 0.58, 7.667], [7.897, 6.793, 8.74], [9.8, 0.548, 12.077], [0.234, 3.156, 12.15], [0.934, 4.253, 5.76], [2.63, 4.332, 11.644], [4.21, 3.451, 8.553], [7.16, 0.286, 9.304], [4.1, 3.4, 15.284], [1.128, 9.194, 8.85], [5.382, 9.944, 10.659], [0.987, 2.714, 5.139], [4.623, 3.508, 10.13], [1.383, 4.032, 7.29], [1.86, 5.415, 5.127], [4.829, 0.07, 7.415], [1.109, 3.294, 9.762], [8.516, 10.186, 9.898], [2.594, 0.757, 6.212], [7.766, 3.491, 6.207], [6.539, 4.257, 14.918], [0.278, 0.039, 5.331], [2.464, 6.873, 5.598], [5.474, 8.467, 11.414], [0.528, 1.597, 7.52], [10.497, 7.109, 10.508], [1.073, 1.298, 5.991], [4.463, 4.85, 19.181], [1.586, 4.884, 19.237], [8.303, 4.808, 20.558], [2.074, 8.389, 24.302], [0.604, 8.392, 22.908], [9.645, 8.556, 19.082], [8.574, 8.4, 22.701], [2.076, 1.387, 24.301], [8.275, 8.419, 20.513], [9.701, 10.228, 21.024], [6.827, 8.382, 19.006], [0.928, 10.14, 24.722], [7.158, 10.087, 20.833], [2.075, 4.885, 24.299], [9.992, 3.138, 23.186], [10.118, 0.278, 16.981], [7.328, 4.89, 24.286], [3.373, 6.637, 24.671], [4.738, 6.639, 23.196], [2.961, 1.318, 20.562], [3.372, 10.138, 24.676], [9.627, 4.869, 18.99], [1.889, 6.846, 20.554], [1.557, 10.093, 15.206], [8.575, 1.389, 22.704], [1.846, 1.173, 12.593], [0.607, 4.887, 22.903], [4.736, 10.139, 23.198], [3.105, 4.841, 20.629], [8.564, 8.372, 14.548], [4.441, 10.124, 21.01], [1.547, 9.095, 17.859], [3.32, 8.393, 22.715], [7.938, 0.578, 15.378], [9.786, 6.552, 20.912], [4.427, 3.145, 21.091], [5.803, 2.894, 17.237], [5.85, 8.39, 22.902], [4.739, 3.138, 23.195], [7.314, 4.355, 16.749], [9.703, 3.205, 21.042], [5.852, 1.387, 22.909], [10.319, 1.698, 14.329], [9.993, 6.639, 23.184], [3.172, 8.411, 20.646], [8.625, 6.642, 24.654], [6.182, 10.137, 24.72], [7.327, 8.39, 24.287], [8.578, 4.891, 22.7], [5.675, 6.637, 19.309], [0.928, 3.139, 24.722], [8.623, 10.142, 24.664], [3.324, 1.386, 22.715], [2.118, 8.762, 12.62], [0.23, -0.192, 19.171], [1.574, 1.382, 19.057], [7.33, 1.388, 24.291], [9.99, 10.142, 23.188], [3.372, 3.134, 24.671], [5.695, 10.119, 19.287], [8.24, 1.375, 20.63], [5.852, 4.89, 22.901], [6.183, 3.142, 24.716], [0.93, 6.636, 24.717], [4.462, 6.627, 21.056], [8.623, 3.141, 24.657], [0.497, 3.07, 19.312], [3.324, 4.885, 22.715], [5.658, 3.06, 19.414], [0.606, 1.39, 22.906], [6.184, 6.641, 24.715], [1.456, 3.991, 14.643], [4.331, 8.264, 19.036], [2.828, 5.359, 16.569], [7.128, 3.174, 20.852], [9.4, 5.992, 13.544], [4.752, 1.503, 16.434], [5.626, 6.223, 17.086], [6.83, 1.339, 19.146], [1.704, 8.718, 16.159], [7.202, 6.555, 20.687], [6.99, 4.736, 18.788], [5.249, -0.023, 17.262], [1.94, 3.094, 20.821], [3.108, 10.231, 12.843], [8.702, 2.942, 16.595], [2.981, 1.766, 16.588], [2.277, 3.763, 16.094], [5.915, 7.944, 15.002], [8.401, 5.988, 16.247], [3.417, 8.129, 15.932], [0.54, 7.412, 15.681], [0.401, 6.425, 19.262], [9.322, 1.377, 15.857], [9.306, 6.917, 14.946], [1.87, 9.913, 20.476], [4.513, 5.749, 14.308], [0.943, 3.312, 17.248], [9.555, 1.512, 19.134], [4.794, 6.907, 15.664], [4.318, 1.472, 19.145], [5.159, 1.099, 14.848]]}, "run_times": ["melt and quench of 2 cells with the learned potential PET-MAD, 64 runs (174 atoms): 2,649 to 7,517 s each on 4 vCPUs (AMD EPYC, Intel Xeon).", "r²SCAN relaxation, 128 runs (174 atoms): 119 to 996 s each on 16 vCPUs (AMD EPYC, Intel Xeon).", "HSE06 single point, 4 runs (174 atoms): 611 to 1,104 s each on 16 vCPUs (AMD EPYC, Intel Xeon)."]}